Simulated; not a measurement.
{"formula": "CsRb2Bi2Br9", "space_group": "P-3m1", "property": "refractive index and optical absorption", "method": {"name": "r²SCAN+rVV10 by independent particles, moved to HSE06's gap, without excitons, local fields, phonons or spin–orbit coupling", "program": "dft", "known_error": "In our tests on 54 crystals with direct gaps over 1.2 eV, it missed the refractive index measured below the gap by 3% on average, while Abbe numbers were about a quarter too high, and absorption near the edge was often only half the measured."}, "notes": ["If p, d or f levels of Bi form a band edge, spin–orbit coupling mixes them, which can shrink the spread between polarisations.", "The onsets share the error of HSE06's gap. In our tests on 56 compounds of Tl, Pb or Bi, HSE06 without spin–orbit coupling missed the measured gap by 0.5 eV on average, and was usually too wide.", "The remaining notes are on the crystal's structure and ground state.", "Without spin–orbit coupling, the gap in r²SCAN+rVV10 of a compound of Pb, Bi or Po can be far wider than the real one, as it is in PbTe and Bi₂Te₃.", "With spin–orbit coupling a gap in r²SCAN+rVV10 is usually too narrow, so it needn't be nearer the real one than the gap without."], "caution": "Some of these results are doubtful; see the notes after them.", "structure": {"cell": {"a": 7.851, "c": 9.748}, "sites": [["Cs", "1a", 0, 0, 0], ["Rb", "2d", "1/3", "2/3", 0.3436], ["Bi", "2d", "1/3", "2/3", 0.806], ["Br", "3e", 0.5, 0, 0], ["Br", "6i", 0.1637, 0.8363, 0.6562]], "relaxed_in": "r²SCAN+rVV10", "starting_structure": "a calculated one, made by putting other elements into a structure from the Materials Project or the Crystallography Open Database and relaxing it with the learned potential PET-OMat"}, "values": {"refractive_index_at_long_wavelengths": 2.06, "electronic_permittivity": 4.25, "refractive_index_at_589_nm": 2.19, "refractive_index_at_589_nm_by_polarisation": {"across c": 2.19, "along c": 2.21}, "birefringence_at_long_wavelengths": 0.013, "birefringence_at_589_nm": 0.021, "abbe_number": 9.8, "onset_of_direct_absorption_at_1_per_μm_eV": 3.16, "onset_above_band_gap_eV": 0.06, "onset_of_direct_absorption_at_10_per_μm_eV": 3.49, "direct_absorption_at_589_nm_per_μm": 0, "efficiency_of_an_ideal_solar_cell_0.5_μm_thick_by_direct_absorption_percent": 2.9}, "ground_state": {"method": "r²SCAN+rVV10", "program": "dft", "energy_above_hull_meV_per_atom": 18, "magnetic_order": "none"}, "notes_on_the_results": {"notes": ["Every transition is moved up by 0.36 eV, which makes the least direct gap 3.11 eV, as in HSE06. That is also its band gap, to within 0.02 eV.", "The transition across r²SCAN+rVV10's least direct gap, at Γ, is allowed: its Kane energy 2|p|²/m is 2.35 eV, as a mean over polarisations (0.00 across c and 7.0 along c).", "Some polarisation reaches 1 per μm at 3.12 eV, and at 3.41 eV all of them do, a spread of 0.29 eV. By axis, it is first reached at 3.41 eV across c and 3.12 eV along c.", "Up to 10 eV, the mean ε₂, smoothed by 0.1 eV, has peaks of 6.7 at 4.2 eV, 5.4 at 5.2 eV and 4.5 at 8.5 eV.", "Sunlight (AM1.5G) offers 1.3 mA/cm² above the band gap of 3.10 eV, of which a film 500 nm thick on a mirror, with no reflection at its front, absorbs 1.1. With only the radiative loss of a perfect absorber with that gap, a film's efficiency would be 2.9%.", "Spin–orbit coupling, which is left out, narrows the least direct gap by 0.74 eV, and may move the onsets by as much. The Abbe number would be lower, with the edge so near to blue light. A solar cell's efficiency could be far from this one.", "The remaining notes are on the crystal's structure and ground state.", "The crystal's relaxation began in space group P321 with 14 atoms in the primitive cell, and ended within 0.03 Å of the higher symmetry of space group P-3m1."]}, "run_times": {"this_property": ["HSE06 single point with band energies (14 atoms, 18 k-points, bands at 4 k-points): 45 s on 16 vCPUs (AMD EPYC).", "r²SCAN+rVV10 single point with independent-particle optics (14 atoms, 36 k-points, 148 bands, k·p interpolation between the k-points): 76 s on 4 vCPUs (Intel Xeon).", "r²SCAN+rVV10 single point with independent-particle optics (14 atoms, 36 k-points, 1 k-point for the optics, 35 empty bands): 61 s on 4 vCPUs (Intel Xeon).", "Together these used 21 vCPU-minutes."]}}